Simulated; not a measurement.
{"formula": "C4H2Cl2N4O3", "space_group": "P2_1/c", "property": "electric field gradients and quadrupole couplings", "method": {"name": "r²SCAN+rVV10", "program": "dft", "known_error": "In our tests on 74 crystals, 83 quadrupole couplings of various elements lay typically 10% from the measured ones, and within 25% four times in five, though small ones can be far off."}, "notes": ["The gradients are for atoms at rest. Vzz is the tensor's principal value of largest size. A coupling is the size of eQVzz/h, for the isotope's tabulated quadrupole moment Q (Stone, IAEA, INDC(NDS)-0833, 2021). A site's number counts its element's sites in the structure's order.", "Our tests had no ²H, and no ¹⁴N in a molecule. Where water or a CH₃, NH₃ or NH₄ group turns, a measured coupling is an average, and can be far smaller.", "The remaining notes are on the crystal's structure and ground state.", "In a crystal of molecules, the gap in r²SCAN+rVV10 was typically 35 to 45% narrower than by G₀W₀ in our tests."], "caution": "Some of these results are doubtful; see the notes after them.", "values": {"sites": {"C1": {"Vzz_1e21_V_per_m2": 2.45, "asymmetry": 0.53}, "C2": {"Vzz_1e21_V_per_m2": 1.73, "asymmetry": 0.48}, "C3": {"Vzz_1e21_V_per_m2": 1.47, "asymmetry": 0.46}, "C4": {"Vzz_1e21_V_per_m2": 2.42, "asymmetry": 0.57}, "H1": {"Vzz_1e21_V_per_m2": 3.41, "asymmetry": 0.15, "isotope": "2H", "quadrupole_coupling_size_MHz": 0.236, "highest_NQR_line_MHz": 0.186}, "H2": {"Vzz_1e21_V_per_m2": 3.9, "asymmetry": 0.17, "isotope": "2H", "quadrupole_coupling_size_MHz": 0.27, "highest_NQR_line_MHz": 0.214}, "O1": {"Vzz_1e21_V_per_m2": 19.7, "asymmetry": 0.6, "isotope": "17O", "quadrupole_coupling_size_MHz": 12.2, "highest_NQR_line_MHz": 3.44}, "O2": {"Vzz_1e21_V_per_m2": 19.9, "asymmetry": 0.46, "isotope": "17O", "quadrupole_coupling_size_MHz": 12.3, "highest_NQR_line_MHz": 3.56}, "O3": {"Vzz_1e21_V_per_m2": 20.2, "asymmetry": 0.77, "isotope": "17O", "quadrupole_coupling_size_MHz": 12.5, "highest_NQR_line_MHz": 3.43}, "N1": {"Vzz_1e21_V_per_m2": -11.1, "asymmetry": 0.47, "isotope": "14N", "quadrupole_coupling_size_MHz": 5.47, "highest_NQR_line_MHz": 4.75}, "N2": {"Vzz_1e21_V_per_m2": -9.99, "asymmetry": 0.97, "isotope": "14N", "quadrupole_coupling_size_MHz": 4.94, "highest_NQR_line_MHz": 4.9}, "N3": {"Vzz_1e21_V_per_m2": -10.6, "asymmetry": 0.62, "isotope": "14N", "quadrupole_coupling_size_MHz": 5.24, "highest_NQR_line_MHz": 4.73}, "N4": {"Vzz_1e21_V_per_m2": -11.0, "asymmetry": 0.74, "isotope": "14N", "quadrupole_coupling_size_MHz": 5.42, "highest_NQR_line_MHz": 5.06}, "Cl1": {"Vzz_1e21_V_per_m2": 36.1, "asymmetry": 0.19, "Vzz_axis": "towards a neighbouring C", "isotope": "35Cl", "quadrupole_coupling_size_MHz": 71.3, "highest_NQR_line_MHz": 35.9}, "Cl2": {"Vzz_1e21_V_per_m2": 35.9, "asymmetry": 0.15, "Vzz_axis": "towards a neighbouring C", "isotope": "35Cl", "quadrupole_coupling_size_MHz": 70.9, "highest_NQR_line_MHz": 35.6}}}, "structure": {"cell": {"a": 8.023, "b": 11.23, "c": 10.717, "beta": 128.44}, "sites": [["C", "4e", 0.0536, 0.223, 0.0447], ["C", "4e", 0.076, 0.6733, 0.9895], ["C", "4e", 0.2419, 0.6252, 0.1431], ["C", "4e", 0.3288, 0.6667, 0.3025], ["H", "4e", 0.1385, 0.0756, 0.857], ["H", "4e", 0.3944, 0.5733, 0.5911], ["O", "4e", 0.1693, 0.0906, 0.9597], ["O", "4e", 0.199, 0.5148, 0.9634], ["O", "4e", 0.408, 0.6392, 0.5393], ["N", "4e", 0.0468, 0.1858, 0.929], ["N", "4e", 0.0519, 0.604, 0.8813], ["N", "4e", 0.3201, 0.5958, 0.3909], ["N", "4e", 0.3148, 0.5292, 0.1241], ["Cl", "4e", 0.2026, 0.1619, 0.2318], ["Cl", "4e", 0.4438, 0.6943, 0.8574]], "relaxed_in": "r²SCAN+rVV10", "starting_structure": "a measured one from the Crystallography Open Database"}, "ground_state": {"method": "r²SCAN+rVV10", "program": "dft", "energy_above_hull_meV_per_atom": 591, "magnetic_order": "none"}, "notes_on_the_results": {"notes": ["By Löwdin's projections, Cl1's p orbital along the axis of Vzz holds 1.26 electrons, and the two across it 1.92 each on average; Cl2's p orbital along the axis of Vzz holds 1.26 electrons, and the two across it 1.91 each on average. These counts move charge from anions to cations, so they compare only between sites with like neighbours, and to about 0.03 electron. In our tests such counts followed large changes of a gradient, but not always those of about 10%.", "Where the asymmetry is near 1, Vzz's sign and axis say little."]}, "run_times": {"this_property": ["r²SCAN+rVV10 single point with electric field gradients (60 atoms, 60 k-points): 28 s on 16 vCPUs (Intel Xeon).", "r²SCAN+rVV10 single point (60 atoms, 60 k-points): 51 s on 16 vCPUs (Intel Xeon).", "Together these used 21 vCPU-minutes."]}}